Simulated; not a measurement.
{"formula": "BaSr2CrO5", "space_group": "I4/mcm", "property": "lattice thermal conductivity", "of": {"temperature_K": 600}, "method": {"name": "the phonons' Boltzmann equation with three-phonon, four-phonon and isotope scattering but none by spins, and wave-like tunnelling between branches, on forces from r²SCAN+U", "program": "The DFT code, phono3py 4.13 and FourPhonon 1.3, with our own scripts for the force constants", "known_error": "In our tests near 300 K, some in PBEsol, crystals that were too anharmonic for this method or had imaginary modes came out at 0.3 to 4 times the measured value."}, "notes": ["Ba and Sr are ordered here on sites with like surroundings, over which a real sample may mix them at random. The conductivity is the ordered model's. Scattering by disorder is left out, so the disordered alloy's may be several times lower, above all where it mixes unlike masses.", "The forces are those of the antiferromagnetic state that was calculated, at 0 K. Heat that the spins carry is left out, and so is their scattering of phonons. That scattering would lower the lattice's part, above all where the spins are disordered. In our test at 300 K, MnF₂, MnO and MnTe, and NiO and Fe₂O₃ with a U, came out at 0.7 to 1.4 times their measured conductivities, but Cr₂O₃ at 3.4 times.", "An element's sites are numbered in the order in which the structure lists them.", "Wavevectors q are in the reciprocal axes of the conventional cell.", "The remaining notes are on the crystal's structure and ground state.", "In our tests on oxides, the gap in r²SCAN with a U missed measured ones by 0.5 eV on average, and was about as often too wide as too narrow.", "r²SCAN+U can choose the wrong magnetic order, or give one to a crystal that really has none."], "caution": "Some of these results are doubtful; see the notes after them.", "values": {"conductivity_W_per_m_K": null}, "structure": {"cell": {"a": 7.003, "c": 11.361}, "sites": [["Ba", "4a", 0, 0, 0.25], ["Sr", "8h", 0.1812, 0.6812, 0], ["Cr", "4b", 0, 0.5, 0.25], ["O", "4c", 0, 0, 0], ["O", "16l", 0.1371, 0.6371, 0.3493]], "relaxed_in": "r²SCAN+U (U = 1 eV on Cr)", "starting_structure": "a calculated one from the Alexandria database"}, "ground_state": {"method": "r²SCAN+U", "program": "dft", "energy_above_hull_meV_per_atom": 0, "magnetic_order": "antiferromagnetic", "kind_of_order_is_decided_in_this_method": false}, "notes_on_the_results": {"notes": ["The conductivity isn't settled, since at 600 K the calculated widths of its phonons are on average 11.1% of their frequencies, and we trust this perturbation theory only up to 8%. Without four-phonon scattering, whose calculated rates are unsure once they are so high, the mean width would be 6.1%. The fitted force constants give no imaginary phonon.", "The solution itself came to 1.16 W/(m K), as a mean over directions. That and the figures below may be far off, and count as no values. In our tests, crystals that were too anharmonic mostly came out at 0.4 to 0.9 times their measured conductivities, but CuI at 4 times. The force constants were fitted to the forces in 66 randomly displaced supercells, with Born charges found by perturbation theory with PBEsol+U, on the crystal as relaxed in that, with a U of 2.8 eV on Cr.", "By direction, the solution came to 1.17 W/(m K) in the plane of a and b, and 1.13 along c.", "The heat capacity is 2.54 MJ/(m³ K). In displacements as large as classical thermal motion's, the cubic forces are 25% of the harmonic ones. The strongest bonds set that figure, which says little of a loosely held atom. Over all the modes, most of which carry little heat, the phonons' widths are on average 11.1% of their frequencies, and would be 6.1% without four-phonon scattering. Four-phonon collisions make 27% of the scattering of those that carry the heat.", "Half of the heat is carried by phonons below 58 cm⁻¹, and nine tenths below 345, in a spectrum that reaches 791 and whose widest gap runs from 403 to 688. Half is carried by free paths of over 3.3 nm, in modes that hold 0.94% of the heat capacity. Half is carried by phonons that are faster than 2.5 km/s, and half by those that live longer than 1.3 ps. These medians follow whichever modes still carry the heat, so more scattering can raise them.", "By frequency, in steps of 100 cm⁻¹ from zero, the shares of the heat are 65, 14, 7, 8, 0, 0, 0 and 6%. By branch, counted from the lowest at each wavevector, the first 6 carry 22, 19, 16, 4, 1 and 1%, and the other 48 together 37%.", "These are the 8 modes with the largest shares of the heat on this mesh of 490 wavevectors, each with its number of equivalent wavevectors, its frequency, speed and lifetime, and their joint share: branch 3 at q = (1/7, 0, 0), ×4, 36 cm⁻¹, 5.1 km/s, 4.7 ps, 5.1%; branch 1 at q = (1/7, 0, 1/5), ×8, 26 cm⁻¹, 2.8 km/s, 6.4 ps, 3.3%; branch 3 at q = (1/7, 0, 1/5), ×8, 48 cm⁻¹, 4.8 km/s, 2.0 ps, 3.2%; branch 1 at q = (1/7, 0, 0), ×4, 19 cm⁻¹, 2.8 km/s, 9.9 ps, 3.2%; branch 2 at q = (1/7, 0, 1/5), ×8, 27 cm⁻¹, 3.0 km/s, 5.3 ps, 3.2%; branch 2 at q = (1/7, 0, 0), ×4, 23 cm⁻¹, 3.2 km/s, 7.0 ps, 3.0%; branch 3 at q = (0, 0, 1/5), ×2, 32 cm⁻¹, 5.2 km/s, 5.5 ps, 2.5%; branch 3 at q = (1/7, 1/7, 0), ×4, 48 cm⁻¹, 4.6 km/s, 2.8 ps, 2.2%. The modes nearest Γ also stand for the longer waves that the mesh misses, so their shares, and those of the lowest frequencies, depend on the mesh. The four-phonon rates are sampled at random, so the lifetime and share of a mode that is scattered mostly that way can be far off.", "It would be 30% higher without four-phonon scattering, the same with one isotope of each element, and the same by relaxation times. Tunnelling between modes gives 51% of it, or 0.59 W/(m K), which is left out of the shares of the heat above. Our own correction for the longest sound waves, which phono3py's mesh samples poorly, gives 7% of the conductivity. In grains of 100 nm, whose walls scatter every phonon, it is 1.11 W/(m K), or 96% as much. That includes 0.59 W/(m K) of tunnelling, which was calculated again with the walls' scattering added to the modes' widths. Of the heat in those grains, tunnelling aside, half is carried below 61 cm⁻¹ and nine tenths below 351, and the lowest three branches carry 54%. With tunnelling, the conductivity within such a grain is 1.12 W/(m K) along a, 1.12 along b and 1.08 along c. Tunnelling isn't calculated again for the mean values without four-phonon scattering and with one isotope of each element, but is held at 0.59 W/(m K).", "By the fitted force constants, the lowest optical mode at Γ is 64 cm⁻¹, moving the atoms mostly along c, with 82% of its kinetic energy on Ba and 18% on Sr; and the lowest mode of the waves that double the cell, at q = (1/2, 1/2, 0), is 61 cm⁻¹, moving the atoms mostly along c, with 61% of its kinetic energy on Ba and 30% on O (28% on O2). A mode can be low because its atoms are heavy, so these shares needn't show which atom is held most loosely.", "At 600 K its phonons are strongly damped. Heat then also shifts their frequencies, which is left out, and can change the value by a third or more.", "A separate calculation of its harmonic spectrum, by frozen waves, found no imaginary mode at its own wavevectors.", "The remaining notes are on the crystal's structure and ground state.", "The magnetic order is undecided, since the lowest states are too close to rank with confidence.", "The gap depends on the order: in r²SCAN+U and on the same k-points, another state, with a net moment of 2.0 μB per formula unit, has a gap that is 0.34 eV narrower."]}, "run_times": {"this_property": ["Drawing of randomly displaced supercells: 2 s on 4 vCPUs (AMD EPYC).", "r²SCAN+U single point, 70 runs (spin-polarised): from 24 s (54 atoms, 12 k-points) to 1.9 min (90 atoms, 12 k-points) on 16 vCPUs (AMD EPYC), summing to 61 min.", "PBEsol+U single point, 5 runs (18 atoms, spin-polarised): from 10 s (32 k-points) to 31 s (144 k-points) on 4 vCPUs (AMD EPYC), summing to 75 s.", "PBEsol+U search for the lowest filling of the orbitals, 2 runs (18 atoms, spin-polarised, light settings): 9 s (16 k-points) and 11 s (2×2×2 k-mesh) on 4 vCPUs (AMD EPYC).", "PBEsol+U relaxation (18 atoms, 32 k-points, spin-polarised, 5 steps): 26 s on 4 vCPUs (AMD EPYC).", "PBEsol+U single point with band energies, 2 runs (18 atoms, 144 k-points, spin-polarised): 15 s (bands at 22 k-points) and 17 s (bands at 42 k-points) on 16 vCPUs (AMD EPYC).", "PBEsol+U DFPT permittivity and Born charges with their ground state (18 atoms, 75 k-points, further k-points of its own for the field's response, spin-polarised): 38 s on 16 vCPUs (AMD EPYC).", "phono3py and FourPhonon, phonon Boltzmann transport with three-phonon scattering and randomly sampled four-phonon processes, after a fit of force constants to given forces (18 atoms, 490 three-phonon q-points): 4.2 min on 16 vCPUs (AMD EPYC).", "Together these used 18 vCPU-hours."]}}